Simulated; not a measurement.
{"formula": "Hg2ZnTe3", "space_group": "Cc", "property": "point defect", "of": {"defect": "interstitial Hg"}, "method": {"name": "HSE06 supercell at one k-point, with the atoms held where r²SCAN+rVV10 left them after a search in PBEsol, and corrected for its size", "program": "VASP 6.6.1, with our DFT code for the band gap and the permittivities, and pydefect 0.10.1 for the correction", "known_error": "This sort of defect wasn't checked systematically, but donors' levels deeper than 0.1 eV were 0.3 eV from measured ones on average, and anion vacancies' 0.5 eV."}, "notes": ["Charges from +2 to 0 were calculated, in a supercell of 48 atoms whose images lie 11.9 Å apart. There, at one mean-value k-point, away from Γ, VASP relaxed seven defect structures with PBEsol, and then, with r²SCAN+rVV10, the best at each charge that the defect held. A relaxation stops, often at its first step in the second functional, once it is predicted to gain under 4 meV more in the first or 8 meV in the second, and that gain is counted. One that runs out of steps may have up to 50 meV left. The size correction (after Kumagai and Oba) uses a static permittivity of 16.3 to 16.6 by axis, from our DFT code's perturbation theory with r²SCAN. That functional gives this crystal a direct gap of only 0.23 eV, so the permittivity is a rough one, from a coarse k-mesh that avoids the points of high symmetry.", "A shallow level's depth isn't the hybrid's own, since the model takes its mass and permittivity from the study in r²SCAN.", "The remaining notes are on the crystal's structure and ground state.", "With spin–orbit coupling a gap in r²SCAN+rVV10 is usually too narrow, so it needn't be nearer the real one than the gap without."], "caution": "Some of these results are doubtful; see the notes after them.", "values": {"host_band_gap_eV": 0.66, "stable_charges": [2, 1, 0], "further_charges_may_be_stable": true, "transition_levels": [{"charges": "+2/+1", "above_valence_band_eV": 0.65, "below_conduction_band_eV": 0.01, "kind": "shallow donor"}, {"charges": "+1/0", "above_valence_band_eV": 0.66, "below_conduction_band_eV": 0.0, "kind": "shallow donor"}]}, "structure": {"cell": {"a": 7.79, "b": 13.539, "c": 7.785, "beta": 109.25}, "sites": [["Hg", "4a", 0, 0.0847, 0], ["Hg", "4a", 0.0037, 0.2551, 0.4996], ["Zn", "4a", 0.0009, 0.42, 0.9984], ["Te", "4a", 0.1163, 0.4261, 0.3588], ["Te", "4a", 0.1212, 0.2603, 0.8824], ["Te", "4a", 0.1428, 0.0846, 0.3833]], "relaxed_in": "r²SCAN+rVV10", "starting_structure": "a calculated one from the Alexandria database"}, "ground_state": {"method": "r²SCAN+rVV10", "program": "our DFT code", "energy_above_hull_meV_per_atom": 5, "magnetic_order": "none"}, "notes_on_the_results": {"notes": ["VASP then ran HSE06 on four of the defect's structures and on the perfect cell, with the atoms held. Those are the states that were stable in r²SCAN or might become so, and the hybrid hasn't tested any other charge. The valence-band top is the perfect cell's highest level, moved by r²SCAN's step from its k-point to the true top, and the gap of 0.7 eV is HSE06's by our DFT code. Spin–orbit coupling is left out, and may narrow that gap by up to a few tenths of an eV.", "As the Fermi level rises through the gap, the defect's charge goes from +2 to +1, then 0. (+2/+1) is shallow: no deeper state of its electron was found, and a hydrogen-like model with a calculated band mass of 0.057 free-electron masses binds it by roughly 0.011 eV. (+1/0) is shallow: no deeper state of its electron was found, and a hydrogen-like model with a calculated band mass of 0.057 free-electron masses binds it by under 0.01 eV. No negative state was found to be stable in the gap.", "Counting from the valence-band top, the study from r²SCAN+rVV10's energies, in the same gap, has (+2/+1) shallow, about 0.011 eV from the conduction-band bottom by a hydrogen-like model; (+1/0) shallow, under 0.01 eV from the conduction-band bottom by a hydrogen-like model.", "At a charge of +2, it has 4 Te at 2.87 to 2.93 Å, 4 Hg at 3.19 to 3.37 Å and 2 Zn at 3.29 Å.", "No run was made at a negative charge, since the search stops where PBEsol shows no level of the defect's own for more electrons, so such a state isn't ruled out.", "Only its likeliest places were calculated, so a lower one may have been missed. With so narrow a gap in r²SCAN the bands are far from parabolic, so the band mass is rough, and so is a shallow level's depth. Only the nearest neighbours are listed, so longer bonds may be left out.", "The remaining notes are on the crystal's structure and ground state.", "In r²SCAN+rVV10, a gap as narrow as this crystal's is often half the real one, or less."]}, "run_times": {"this_property": ["Our DFT code, r²SCAN single point, 2 runs (12 atoms): 32 s (3×3×3 k-mesh) and 72 s (108 k-points) on 4 vCPUs (Intel Xeon).", "Our DFT code, r²SCAN single point with band energies, 4 runs (12 atoms): from 21 s (60 k-points, bands at 4 k-points) to 75 s (4×4×4 k-mesh, bands at 94 k-points) on 4 vCPUs, summing to 2.6 min.", "Our DFT code, HSE06 single point (12 atoms, 36 k-points): 1.7 min on 16 vCPUs (AMD EPYC).", "Our DFT code, HSE06 single point with band energies (12 atoms, 36 k-points, bands at 5 k-points): 4.6 min on 16 vCPUs (Intel Xeon).", "Our DFT code, r²SCAN DFPT permittivity and Born charges with their ground state (12 atoms, 3×3×3 k-mesh): 14 min on 4 vCPUs (AMD EPYC 9R45).", "Our DFT code, r²SCAN DFPT Γ-point phonons with their ground state (12 atoms, 3×3×3 k-mesh): 3.7 min on one H100 GPU.", "pydefect, finite-size charge corrections, 10 runs: 2 to 3 s each on 4 vCPUs (AMD EPYC), summing to 22 s.", "Its runs, timed or not, include those on the perfect crystal, and the semilocal search for the defect's structures."]}}